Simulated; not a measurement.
{"formula": "ScO", "space_group": "P6_3/mmc", "property": "relaxed structure and formation energy", "method": {"name": "r²SCAN", "program": "dft", "known_error": "On oxides and halides in our tests, it missed measured formation enthalpies by 0.07 eV per atom and volumes by 1% on average. Its competing phases and elements may have used any of our builds. Put on one zero, their energies agreed within 0.13 meV per atom in nine of ten, but about one magnetic run in fifty ended in another state."}, "notes": ["A learned potential took the relaxation's first steps, and DFT finished it. No distortion of lower symmetry was looked for, except any that an order of spins or orbitals brings, so the crystal may be unstable against one.", "The hull is built from a list of measured and predicted phases of these elements, in the same method. Most of those were relaxed by a learned potential and then loosely by DFT, which in a few left the potential's cell as it was.", "In our tests the cohesive energies of 22 transition metals missed by 0.4 eV per atom on average, and a compound carries its elements' errors in proportion.", "The states at the Fermi level are averaged over about 0.1 eV.", "The formation energy is relative to hcp Sc (ferromagnetic in r²SCAN, unlike the real metal; the moments lower that metal by about 40 meV per Sc atom) and O₂ molecules."], "structure": {"cell": {"a": 3.097, "c": 5.323}, "sites": [["Sc", "2c", "1/3", "2/3", 0.25], ["O", "2a", 0, 0, 0]], "relaxed_in": "r²SCAN", "before_relaxation": {"source": "a calculated one from the Alexandria database", "space_group": "P6_3/mmc", "cell": {"a": 3.119, "c": 5.368}, "sites": [["Sc", "2c", "1/3", "2/3", 0.25], ["O", "2a", 0, 0, 0]]}}, "values": {"formation_energy_eV_per_atom": -3.131, "energy_above_hull_meV_per_atom": 83, "cohesive_energy_eV_per_atom": 6.57, "band_gap_eV": 0.0, "states_at_fermi_level_per_eV_per_atom": 0.3, "unenhanced_sommerfeld_coefficient_mJ_per_K2_per_mol_of_atoms": 0.7, "density_g_per_cm3": 4.58, "volume_Å3_per_atom": 11.05, "magnetic_order": "none", "dimensions_of_bonding": 3, "is_polar": false, "nearest_neighbours_Å": {"Sc–O": 2.23}, "neighbours": {"Sc": "6 O at 2.23 Å and 6 Sc at 3.10 Å [ScO₆ trigonal prism]", "O": "6 Sc at 2.23 Å"}, "lowest_mixture_of_other_formulas": [{"formula": "Sc2O3", "space_group": "Ia-3", "share_of_atoms": 0.833, "formation_energy_eV_per_atom": -3.857, "structure_is_from": "the Materials Project"}, {"formula": "Sc", "share_of_atoms": 0.167}], "energy_above_that_mixture_meV_per_atom": 83}, "notes_on_the_results": {"notes": ["Through its 6 O, Sc shares edges with 12 Sc, and corners with 6 Sc (Sc–O–Sc 180°).", "Another structure of this formula, one from the Materials Project in space group Fm-3m, lies 15 meV per atom above the crystal.", "No lower state came from starting with parallel spins.", "Its electrons could fill whole bands, but these overlap the next by at least 1.38 eV."]}, "run_times": {"relaxation_and_ground_state": ["The learned potential PET-MAD, first guess at the structure, which DFT may not use (4 atoms): 8 s on 4 vCPUs (Intel Xeon).", "r²SCAN single point, 4 runs (4 atoms): from 5 s (600 k-points, light settings) to 7 s (320 k-points, spin-polarised) on 4 vCPUs (AMD EPYC), summing to 24 s.", "r²SCAN relaxation (4 atoms, 1,008 k-points, 7 steps): 7 s on 4 vCPUs (AMD EPYC).", "r²SCAN relaxation (4 atoms, 5,733 k-points, 5 steps): 8 s on 16 vCPUs (AMD EPYC).", "r²SCAN single point with band energies (4 atoms, 1,352 k-points, bands at 356 k-points): 8 s on 4 vCPUs (AMD EPYC).", "Together these used 5.3 vCPU-minutes."]}}